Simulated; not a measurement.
{"formula": "K2Cd(N3)4", "space_group": "C2/m", "property": "spin–orbit splittings at the band edges", "method": {"name": "r²SCAN with spin–orbit coupling", "program": "dft", "known_error": "In our tests on 11 semiconductors with no atom heavier than tellurium, r²SCAN's split-off energies were typically 5% under the measured ones (in Carrier and Wei, arXiv:cond-mat/0403409), while its gaps are usually too narrow, and its spin splittings have had only one test against measurement (Sakano et al., arXiv:1205.3005)."}, "notes": ["The bands, and so the gap, were made self-consistent with spin–orbit coupling, with no atom moved.", "The crystal has an inversion, which with time reversal keeps every level twofold, so no band's spins are split.", "Coordinates of k are in the reciprocal axes of the conventional cell.", "The remaining notes are on the crystal's structure and ground state.", "r²SCAN makes azides too stable beside N₂. So an azide can seem stable though the real one would release energy by giving off N₂.", "The gap in r²SCAN is typically 20 to 30% too narrow, by our tests."], "structure": {"cell": {"a": 14.357, "b": 3.804, "c": 8.775, "beta": 93.16}, "sites": [["K", "4i", 0.346, 0, 0.3263], ["Cd", "2a", 0, 0, 0], ["N", "4i", 0.0022, 0, 0.7345], ["N", "4i", 0.0676, 0, 0.3447], ["N", "4i", 0.1347, 0, 0.4255], ["N", "4i", 0.2541, 0, 0.851], ["N", "4i", 0.3256, 0, 0.9178], ["N", "4i", 0.3987, 0, 0.9894]], "relaxed_in": "r²SCAN", "starting_structure": "a calculated one from the Materials Project"}, "values": {"r²SCAN_gap_without_the_coupling_eV": 3.31, "r²SCAN_gap_with_the_coupling_eV": 3.31, "valence_top_at": "near k = (1, 0.33, 0)", "conduction_bottom_at": "near k = (0, 0.5, 0)", "valence_spin_splitting_meV": 0, "valence_spin_splitting_coefficient_α_eV_Å": 0, "conduction_spin_splitting_meV": 0, "conduction_spin_splitting_coefficient_α_eV_Å": 0}, "ground_state": {"method": "r²SCAN", "program": "dft", "energy_above_hull_meV_per_atom": 208, "magnetic_order": "none"}, "notes_on_the_results": {"notes": ["Without the coupling, neither edge is a threefold level that lies clear of the other bands, so no split-off energy is given."]}, "run_times": {"this_property": ["r²SCAN+SOC single point with band energies (15 atoms, 40 k-points, with a search for the band edges over many further k-points): 13 s on 16 vCPUs (AMD EPYC)."]}}